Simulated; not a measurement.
{"formula": "Ta6O13(TeO3)2", "space_group": "P6_3/m", "property": "point defect", "of": {"defect": "Te on Ta's site"}, "method": {"name": "DD-RSH-CAM supercell at one k-point, with the atoms held where r²SCAN+rVV10 left them after a search in PBEsol, and corrected for its size", "program": "VASP 6.6.1, with our DFT code for the band gap and the permittivities, and pydefect 0.10.1 for the correction"}, "notes": ["Charges from +1 to −1 were calculated, in a supercell of 162 atoms whose images lie 10.8 Å apart. There, at one mean-value k-point, away from Γ, VASP relaxed eleven defect structures with PBEsol, and then, with r²SCAN+rVV10, the best at each charge that the defect held. A relaxation stops, often at its first step in the second functional, once it is predicted to gain under 4 meV more in the first or 8 meV in the second, and that gain is counted. One that runs out of steps may have up to 50 meV left. The size correction (after Kumagai and Oba) uses a static permittivity of 25 to 31 by axis.", "Only the nearest neighbours are listed, so longer bonds may be left out.", "The remaining notes are on the crystal's structure and ground state.", "In a wide-gap oxide of Ti, V, Nb, Ta, Mo or W, the gap in r²SCAN+rVV10 is typically 0 to 15% below the measured edge of absorption, by our tests."], "caution": "Some of these results are doubtful; see the notes after them.", "structure": {"cell": {"a": 6.228, "c": 20.575}, "sites": [["Ta", "12i", 0.0015, 0.3615, 0.1588], ["Te", "4f", "1/3", "2/3", 0.5123], ["O", "4f", "1/3", "2/3", 0.1384], ["O", "4f", "1/3", "2/3", 0.6672], ["O", "6h", 0.036, 0.415, 0.25], ["O", "12i", 0.0007, 0.7536, 0.1567], ["O", "12i", 0.057, 0.6324, 0.561]], "relaxed_in": "r²SCAN+rVV10", "starting_structure": "a guess, made by putting other elements into another crystal's structure, and relaxing or resizing it with learned potentials"}, "values": {"host_band_gap_eV": 5.29, "stable_charges": [1, -1], "transition_levels": [{"charges": "+1/-1", "above_valence_band_eV": 3.15, "below_conduction_band_eV": 2.13}]}, "ground_state": {"method": "r²SCAN+rVV10", "program": "our DFT code", "energy_above_hull_meV_per_atom": 0, "magnetic_order": "none"}, "notes_on_the_results": {"notes": ["VASP then ran DD-RSH-CAM on three of the defect's structures and on the perfect cell, with the atoms held. Those are the states that were stable in r²SCAN or might become so, and the hybrid hasn't tested any other charge. The valence-band top is the perfect cell's highest level, moved by r²SCAN's step from its k-point to the true top, and the gap of 5.3 eV is DD-RSH-CAM's by our DFT code. These values leave out spin–orbit coupling, which narrows the ground state's gap by 0.05 eV. DD-RSH-CAM's share of exact exchange falls from 100% at short range to 20% at long range, which is the inverse of the crystal's electronic permittivity, and is half way between at 0.4 Å. Where a band edge is made of d levels whose shell isn't full, DD-RSH-CAM's gap can be far too wide: by 1 to 3 eV in the monoxides from MnO to NiO (Liu et al., 2020, J. Phys.: Condens. Matter 32, 015502). In our tests it is 0.7 eV too wide in TiO₂, whose shell is empty, and in LiCoO₂, whose cobalt has no moment, it is 6.5 eV where HSE06 gives 4.2.", "As the Fermi level rises through the gap, the defect's charge goes from +1 to −1. (+1/−1) lies 3.15 eV above the valence-band top and 2.13 eV below the conduction-band bottom. It takes more than one electron at once (negative U), and there the charge 0 lies 0.34 eV higher.", "Counting from the valence-band top, the study from r²SCAN+rVV10's energies, in HSE06's gap of 4.3 eV, has (+1/−1) at 2.54 eV. That puts (+1/−1) 1.79 eV below HSE06's conduction-band bottom.", "At a charge of +1, it has 6 O at 1.87 to 1.99 Å, where Ta had 6 O at 1.90 to 2.05 Å. At a charge of −1, it has 5 O at 1.93 to 2.33 Å, where Ta had 6 O at 1.90 to 2.05 Å (of which 1 O is now 2.53 Å away).", "At a charge of −1, DD-RSH-CAM leaves a force of 1.0 eV/Å, net of any in the perfect cell, on an atom, so that state might gain up to some tenths of an eV by relaxing."], "on_the_method": {"known_error": "This sort of defect wasn't checked systematically, but donors' levels deeper than 0.1 eV were 0.4 eV from measured ones on average, and anion vacancies' 0.2 eV."}}, "run_times": {"this_property": ["Our DFT code, r²SCAN DFPT permittivity and Born charges with their ground state (54 atoms, 32 k-points, further k-points of its own for the field's response): 42 s on 16 vCPUs (AMD EPYC).", "Our DFT code, RPA@r²SCAN dielectric matrix at one q-point with its ground state (54 atoms, 4 k-points, 2,883 empty bands, 100 eV screening cutoff): 4.9 min on 16 vCPUs (AMD EPYC).", "Our DFT code, DD-RSH-CAM single point (54 atoms, 9 k-points): 2.5 min on 16 vCPUs (AMD EPYC).", "Our DFT code, DD-RSH-CAM's screened stand-in single point with band energies (54 atoms, 9 k-points, bands at 3 k-points): 3.1 min on 32 vCPUs (AMD EPYC).", "Our DFT code, r²SCAN single point, 2 runs (54 atoms): 13 s (32 k-points) and 17 s (72 k-points) on 16 vCPUs.", "Our DFT code, r²SCAN single point with band energies, 4 runs (54 atoms): from 15 s (50 k-points, bands at 4 k-points) to 25 s (32 k-points, bands at 25 k-points) on 16 vCPUs (AMD EPYC), summing to 86 s.", "Our DFT code, HSE06 single point with band energies (54 atoms, 9 k-points, bands at 3 k-points): 2.7 min on 32 vCPUs (AMD EPYC).", "Our DFT code, r²SCAN DFPT Γ-point phonons, permittivity and Born charges with their ground state (54 atoms, 32 k-points, further k-points of its own for the field's response): 5.2 min on 16 vCPUs (AMD EPYC).", "pydefect, finite-size charge corrections, 12 runs: 2 to 4 s each on 4 vCPUs, summing to 30 s.", "Its runs, timed or not, include those on the perfect crystal, and the semilocal search for the defect's structures."]}}